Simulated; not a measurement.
{"formula": "SrMg3(CO3)4", "space_group": "R32", "property": "phonon spectrum", "method": {"name": "harmonic phonons by finite displacements in r²SCAN", "program": "The DFT code for the forces and phonopy 4.13 for the interpolation, with our own scripts for the force constants and sums", "known_error": "In our tests of r²SCAN on insulators without moments, the highest optical frequency at Γ, without any longitudinal shift, was typically 1.3% from the measured one (91 crystals) and the entropy at 298 K 1.2% (62), with nine in ten within about 6 and 4%, but one soft polar mode was 30% too low."}, "notes": ["The force constants are from frozen waves at 4 distinct wavevectors, on a superlattice that is at least 12 Å across.", "The LO–TO splitting is from Born charges and ε∞ found by perturbation theory with r²SCAN.", "The optical frequencies at Γ are without the shift of the longitudinal modes.", "The sums over the modes are given whether or not the crystal survives to each temperature, and leave out anharmonicity and thermal expansion.", "An instability between the calculated wavevectors could be missed, as could a weak one to a uniform strain.", "The Debye temperature is that of a Debye spectrum with the same mean frequency, and can lie far from the usual one, which rests on the sound waves.", "The dispersion's lines are in the reciprocal axes of the conventional cell, and run from Γ up to the wave that doubles the primitive cell. A point with * is interpolated, which is least sure for the lowest branches, and can make a real mode imaginary. At ζ = 0 the longitudinal modes have their shift for that direction.", "Wavevectors q are in the reciprocal axes of the conventional cell. After ≡ comes the shortest equivalent one.", "The remaining notes are on the crystal's structure and ground state.", "The gap in r²SCAN is typically 20 to 30% too narrow, by our tests."], "values": {"has_imaginary_modes": false, "highest_frequency_cm-1": 1627, "optical_frequencies_at_gamma_cm-1": [38, 88, 88, 152, 152, 162, 163, 167, 167, 184, 207, 230, 230, 237, 237, 250, 274, 274, 281, 281, 285, 296, 313, 313, 326, 343, 343, 375, 375, 376, 400, 400, 413, 696, 696, 715, 715, 715, 725, 739, 739, 850, 866, 866, 879, 1101, 1117, 1117, 1127, 1430, 1430, 1448, 1448, 1459, 1517, 1531, 1531], "highest_longitudinal_frequency_at_gamma_cm-1": 1627, "frequencies_at_zone_boundary_cm-1": {"q = (1/2, 0, 1/2)": [49, 74, 101, 108, 122, 135, 146, 155, 164, 186, 188, 198, 204, 211, 218, 226, 236, 237, 247, 269, 272, 279, 284, 287, 296, 319, 326, 331, 340, 346, 370, 376, 388, 390, 408, 419, 698, 705, 706, 711, 715, 731, 736, 741, 859, 861, 870, 882, 1102, 1120, 1121, 1124, 1433, 1437, 1442, 1467, 1470, 1527, 1543, 1569], "q = (0, 1/2, 1) ≡ (1/2, 1/2, 0)": [63, 67, 108, 135, 135, 154, 159, 168, 169, 178, 191, 200, 208, 216, 224, 238, 241, 250, 251, 270, 273, 279, 293, 300, 302, 321, 328, 329, 333, 343, 357, 373, 382, 389, 394, 417, 702, 704, 707, 710, 714, 736, 737, 738, 851, 867, 870, 881, 1104, 1120, 1121, 1124, 1405, 1413, 1435, 1467, 1511, 1512, 1544, 1619], "q = (0, 0, 3/2) ≡ (0, 1, 1/2)": [100, 108, 108, 127, 127, 135, 148, 148, 188, 188, 191, 208, 208, 219, 242, 252, 252, 259, 259, 272, 272, 277, 290, 302, 318, 318, 327, 329, 329, 350, 350, 353, 379, 397, 415, 415, 699, 699, 706, 717, 717, 733, 740, 740, 857, 857, 871, 879, 1104, 1122, 1122, 1123, 1393, 1405, 1405, 1472, 1472, 1574, 1574, 1588]}, "dispersion_cm-1": {"(ζ, 0, 0)": {"ζ = 0": [0, 0, 0, 38, 88, 95, 151, 152, 161, 163, 167, 168, 184, 207, 230, 234, 237, 244, 250, 274, 275, 281, 285, 292, 296, 313, 313, 326, 343, 362, 375, 376, 384, 400, 413, 474, 696, 696, 715, 715, 715, 725, 739, 740, 850, 866, 867, 879, 1101, 1117, 1118, 1127, 1430, 1446, 1448, 1459, 1484, 1517, 1531, 1627], "ζ = 3/4*": [64, 82, 105, 121, 134, 139, 152, 162, 177, 178, 193, 205, 218, 224, 227, 232, 243, 248, 259, 261, 271, 284, 289, 297, 303, 312, 320, 332, 333, 347, 359, 362, 384, 397, 403, 417, 694, 702, 707, 713, 718, 733, 738, 741, 851, 867, 870, 881, 1103, 1120, 1122, 1124, 1409, 1415, 1423, 1472, 1488, 1522, 1566, 1610], "ζ = 3/2": [63, 67, 108, 135, 135, 154, 159, 168, 169, 178, 191, 200, 208, 216, 224, 238, 241, 250, 251, 270, 273, 279, 293, 300, 302, 321, 328, 329, 333, 343, 357, 373, 382, 389, 394, 417, 702, 704, 707, 710, 714, 736, 737, 738, 851, 867, 870, 881, 1104, 1120, 1121, 1124, 1405, 1413, 1435, 1467, 1511, 1512, 1544, 1619]}, "(ζ, ζ, 0)": {"ζ = 0": [0, 0, 0, 38, 88, 95, 151, 152, 161, 163, 167, 168, 184, 207, 230, 234, 237, 244, 250, 274, 275, 281, 285, 292, 296, 313, 313, 326, 343, 362, 375, 376, 384, 400, 413, 474, 696, 696, 715, 715, 715, 725, 739, 740, 850, 866, 867, 879, 1101, 1117, 1118, 1127, 1430, 1446, 1448, 1459, 1484, 1517, 1531, 1627], "ζ = 1/3*": [49, 69, 93, 121, 124, 143, 162, 165, 170, 176, 191, 192, 208, 212, 225, 233, 236, 247, 251, 268, 274, 277, 295, 299, 303, 311, 322, 327, 336, 344, 355, 376, 385, 393, 407, 429, 701, 704, 708, 710, 714, 733, 738, 739, 851, 867, 869, 880, 1103, 1120, 1121, 1125, 1415, 1418, 1438, 1465, 1506, 1513, 1541, 1621], "ζ = 1/2": [63, 67, 108, 135, 135, 154, 159, 168, 169, 178, 191, 200, 208, 216, 224, 238, 241, 250, 251, 270, 273, 279, 293, 300, 302, 321, 328, 329, 333, 343, 357, 373, 382, 389, 394, 417, 702, 704, 707, 710, 714, 736, 737, 738, 851, 867, 870, 881, 1104, 1120, 1121, 1124, 1405, 1413, 1435, 1467, 1511, 1512, 1544, 1619]}, "(0, 0, ζ)": {"ζ = 0": [0, 0, 0, 62, 88, 88, 151, 151, 162, 163, 167, 167, 186, 225, 230, 230, 237, 237, 252, 274, 274, 281, 281, 289, 296, 313, 313, 338, 343, 343, 375, 375, 400, 400, 413, 453, 696, 696, 715, 715, 715, 725, 739, 739, 864, 866, 866, 891, 1101, 1117, 1117, 1127, 1430, 1430, 1448, 1448, 1459, 1519, 1531, 1531], "ζ = 3/4*": [70, 85, 105, 114, 135, 144, 144, 158, 170, 171, 186, 194, 199, 222, 229, 241, 243, 251, 255, 263, 271, 274, 274, 296, 304, 306, 314, 333, 340, 343, 369, 379, 381, 386, 392, 430, 691, 700, 709, 715, 718, 732, 740, 741, 853, 868, 869, 886, 1103, 1119, 1121, 1125, 1415, 1423, 1425, 1471, 1486, 1510, 1568, 1582], "ζ = 3/2": [100, 108, 108, 127, 127, 135, 148, 148, 188, 188, 191, 208, 208, 219, 242, 252, 252, 259, 259, 272, 272, 277, 290, 302, 318, 318, 327, 329, 329, 350, 350, 353, 379, 397, 415, 415, 699, 699, 706, 717, 717, 733, 740, 740, 857, 857, 871, 879, 1104, 1122, 1122, 1123, 1393, 1405, 1405, 1472, 1472, 1574, 1574, 1588]}}, "density_of_states": {"bin_width_cm-1": 100, "percent_of_modes": [5, 15, 21, 16, 3, 0, 1, 12, 7, 0, 0, 7, 0, 0, 8, 4, 1]}, "mean_frequency_cm-1": 576, "mean_frequency_by_element_cm-1": {"Sr": 142, "Mg": 311, "C": 1027, "O": 528}, "debye_temperature_of_the_mean_frequency_K": 1104, "widest_gap_cm-1": 266, "branch_groups": [{"branches": 36, "range_cm-1": [0, 474], "kinetic_energy_percent": {"O": 60, "Mg": 25}}, {"branches": 5, "range_cm-1": [691, 719], "kinetic_energy_percent": {"O": 92}}, {"branches": 3, "range_cm-1": [725, 742], "kinetic_energy_percent": {"O": 90}}, {"branches": 3, "range_cm-1": [850, 871], "kinetic_energy_percent": {"C": 77, "O": 23}}, {"branches": 1, "range_cm-1": [879, 891], "kinetic_energy_percent": {"C": 77, "O": 23}}, {"branches": 1, "range_cm-1": [1101, 1104], "kinetic_energy_percent": {"O": 99}}, {"branches": 3, "range_cm-1": [1116, 1127], "kinetic_energy_percent": {"O": 99}}, {"branches": 8, "range_cm-1": [1393, 1627], "kinetic_energy_percent": {"C": 72, "O": 28}}], "zero_point_energy_meV_per_atom": 107.1, "vibrational_free_energy_meV_per_atom": {"50 K": 107, "100 K": 106, "200 K": 99, "298 K": 86, "600 K": 17, "1000 K": -123}, "vibrational_entropy_J_per_K_mol_atoms": {"50 K": 0.8, "100 K": 3.5, "200 K": 9.9, "298 K": 15.3, "600 K": 27.9, "1000 K": 39.1}, "isochoric_heat_capacity_J_per_K_mol_atoms": {"50 K": 2.0, "100 K": 6.3, "200 K": 12.0, "298 K": 15.3, "600 K": 20.5, "1000 K": 22.9}, "isochoric_specific_heat_at_298_K_J_per_g_K": 0.762, "mean_on_site_force_constant_N_per_m": {"Sr": 145, "Mg": 156, "C": 920, "O": 412}, "rms_displacement_along_one_axis_at_298_K_Å": {"Sr": 0.095, "Mg": 0.081, "C": 0.078, "O": 0.1}, "rms_displacement_along_one_axis_at_0_K_Å": {"Sr": 0.042, "Mg": 0.051, "C": 0.05, "O": 0.06}, "rms_displacement_by_axis_at_298_K_Å": {"Sr": {"c": 0.096, "perpendicular to c": 0.095}, "Mg": {"c": 0.086, "perpendicular to c": 0.078}, "C": {"c": 0.085, "perpendicular to c": 0.075}, "O": {"c": 0.113, "perpendicular to c": 0.093}}}, "structure": {"cell": {"a": 9.576, "c": 7.902}, "sites": [["Sr", "3a", 0, 0, 0], ["Mg", "9d", 0.5466, 0, 0], ["C", "3b", 0, 0, 0.5], ["C", "9e", 0.4517, 0, 0.5], ["O", "9e", 0.5874, 0, 0.5], ["O", "9e", 0.8654, 0, 0.5], ["O", "18f", 0.0124, 0.2131, 0.1899]], "relaxed_in": "r²SCAN", "starting_structure": "a calculated one from the Alexandria database"}, "ground_state": {"method": "r²SCAN", "program": "dft", "energy_above_hull_meV_per_atom": 13, "magnetic_order": "none"}, "notes_on_the_results": {"notes": ["The zone's boundary is listed only where a wave doubles the cell. The softest mode there has 54% of its kinetic energy on Sr and 35% on O. Sr moves furthest."]}, "run_times": {"this_property": ["r²SCAN single point, 27 runs (20 atoms, 4×4×4 k-mesh): 12 to 21 s each on 4 vCPUs (AMD EPYC), summing to 8.3 min.", "r²SCAN single point, 75 runs (40 atoms, 32 k-points): 12 to 25 s each on 16 vCPUs, summing to 19 min.", "r²SCAN DFPT permittivity and Born charges with their ground state (20 atoms, 54 k-points, further k-points of its own for the field's response): 11 s on 16 vCPUs (AMD EPYC).", "phonopy, phonon spectrum and thermal properties from given force constants (20 atoms): 6 s on 4 vCPUs (Intel Xeon).", "phonopy, phonon density of states from given force constants (20 atoms): 2 s on 4 vCPUs (Intel Xeon).", "phonopy, phonon dispersion from given force constants (20 atoms): 1 s on 4 vCPUs (Intel Xeon).", "Together these used 5.7 vCPU-hours."]}}